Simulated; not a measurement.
{"formula": "Na2Cu2PaSe4", "space_group": "C2/m", "property": "band gap", "method": {"name": "HSE06, without phonons or spin–orbit coupling", "program": "dft", "known_error": "We have no test on such magnets, and in our tests on four magnetic dioxides of actinides HSE06 missed the measured gap by 0.3 eV on average."}, "notes": ["Whether the gap is direct is judged in the zone of the magnetic cell, which is twice as large as the crystal's primitive cell and folds its bands.", "Spin–orbit coupling, which is left out, splits a partly filled f shell, and may change this gap markedly.", "The remaining notes are on the crystal's structure and ground state.", "Few compounds of Pa have been made, so a missing competing phase is likelier than usual.", "A partly filled 5f shell has several states in r²SCAN, and a calculation can end in one that is up to 0.1 eV per atom above the lowest, with another gap and another ranking of the magnetic orders.", "r²SCAN puts the filled 5f levels of protactinium too high and the empty ones too low, so the real gap may be much wider than r²SCAN's.", "r²SCAN can choose the wrong magnetic order, or give one to a crystal that really has none."], "caution": "The crystal's structure or ground state is in some doubt; see the notes after the results.", "values": {"band_gap_eV": 1.6, "gap_type": "direct", "least_direct_gap_eV": 1.6, "band_gap_with_spin_orbit_eV": null}, "structure": {"cell": {"a": 14.62, "b": 4.04, "c": 7.561, "beta": 113.09}, "sites": [["Na", "4i", 0.136, 0, 0.5683], ["Cu", "4i", 0.3133, 0, 0.003], ["Pa", "2a", 0, 0, 0], ["Se", "4i", 0.2114, 0, 0.2061], ["Se", "4i", 0.4831, 0, 0.2544]], "relaxed_in": "r²SCAN", "starting_structure": "a calculated one from the Alexandria database"}, "ground_state": {"method": "r²SCAN", "program": "dft", "energy_above_hull_meV_per_atom": 32, "band_gap_eV": 0.6, "band_gap_with_spin_orbit_eV": 0.45, "magnetic_order": "antiferromagnetic"}, "notes_on_the_results": {"notes": ["HSE06 with spin–orbit coupling isn't set up here for magnets. The change that the coupling makes in r²SCAN would leave a gap of 1.45 eV, but what it does to this partly filled shell there needn't hold in HSE06.", "The remaining notes are on the crystal's structure and ground state.", "The ground state's moments on protactinium are the spins alone, without the orbital moments that spin–orbit coupling brings. The real moments on protactinium, and their order, may be quite different, or they may vanish.", "Against the structure on which the magnetic orders were first compared, the lowest one's relaxation strains the crystal by up to 2.5% and shifts atoms by up to 0.09 Å.", "The ground state's band edges weren't searched for again with spin–orbit coupling, so its gap with that may be too wide."]}, "run_times": {"this_property": ["HSE06 single point with band energies, 2 runs (18 atoms, 18 k-points, bands at 6 k-points, spin-polarised): 14 to 16 min each on 16 vCPUs (Intel Xeon).", "PBEsol+U single point, 2 runs (18 atoms, 8 k-points, spin-polarised): 36 s to 4.3 min each on 4 vCPUs (Intel Xeon).", "PBEsol+U search for the lowest filling of the orbitals (18 atoms, 8 k-points, spin-polarised, light settings): 2.8 min on 4 vCPUs (Intel Xeon).", "Together these used 8.4 vCPU-hours."]}}